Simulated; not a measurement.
{"formula": "Sr2Ca2Sb2S", "space_group": "I4/mmm", "property": "band gap", "method": {"name": "HSE06, without phonons or spin–orbit coupling, but for the values that name the coupling", "program": "dft", "known_error": "In our tests on 150 semiconductors to which it gave 1 to 4 eV, HSE06 missed the measured gap by 0.3 eV on average, and was up to about 1 eV too narrow in ionic ones."}, "notes": ["The change that spin–orbit coupling makes to the gap is from HSE06 made self-consistent with it.", "In our tests on 16 gaps under 4 eV, HSE06 with the coupling was 0.2 eV narrower than measured on average, and it can be 1 eV narrower in an ionic crystal.", "Coordinates of k are in the reciprocal axes of the conventional cell."], "values": {"band_gap_eV": 1.38, "gap_type": "indirect", "valence_top_at": "Γ", "conduction_bottom_at": "zone-boundary point k = (0, 0, 1)", "least_direct_gap_eV": 1.68, "least_direct_gap_at": "zone-boundary point k = (0, 0, 1)", "band_gap_with_spin_orbit_eV": 1.23, "least_direct_gap_with_spin_orbit_eV": 1.49}, "structure": {"cell": {"a": 5.161, "c": 17.11}, "sites": [["Sr", "4e", 0, 0, 0.1751], ["Ca", "4c", 0, 0.5, 0], ["Sb", "4e", 0, 0, 0.3691], ["S", "2a", 0, 0, 0]], "relaxed_in": "r²SCAN+rVV10", "starting_structure": "a calculated one from the Alexandria database"}, "ground_state": {"method": "r²SCAN+rVV10", "program": "dft", "energy_above_hull_meV_per_atom": 22, "band_gap_eV": 1.13, "band_gap_with_spin_orbit_eV": 1.01, "magnetic_order": "none"}, "run_times": {"this_property": ["HSE06 single point (7 atoms, 64 k-points): 14 s on 16 vCPUs (AMD EPYC).", "HSE06 single point with band energies (7 atoms, 25 k-points, bands at 1 k-point): 12 s on 16 vCPUs (AMD EPYC).", "HSE06+SOC single point with band energies (7 atoms, 25 k-points, bands at 1 k-point): 2.2 min on 16 vCPUs (Intel Xeon).", "Together these used 43 vCPU-minutes."]}}